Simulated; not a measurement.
{"material": "amorphous Zn₆₃Sn₂₉Al₈ oxide", "family": "amorphous oxide semiconductors", "design": {"base": "Zn", "second": "Sn", "second_percent": 29, "third": "Al", "third_percent": 8, "fourth": null, "fourth_percent": 0}, "nominal_atomic_percent": {"Al": 3.43, "O": 57.08, "Sn": 12.45, "Zn": 27.04}, "method": "One cell of this glass, which learned potentials quenched from the melt and DFT then relaxed. One cell's values scatter about the glass's. Springs kept the hot anions from pairing. So fast a quench leaves more disorder than a real glass has, and the composition may really crystallise or unmix. VASP then calculated the cells in r²SCAN+rVV10 at one k-point, without spin. A cell counts as relaxed if no force is over 0.15 eV/Å. A learned potential proposes how the ions follow a strain or a field, and directions in which it slides are pinned. That can leave one cell's modulus a fifth too high. The moduli are Voigt's averages, an upper bound. Neighbours are counted within 1.32 times the cation's usual distance to its three nearest anions, and their means are over the cations. The mean bond length averages each kind of bond's median. The formation energy is from the elements' crystals and molecules, whose runs had their own cutoff and k-meshes, with no correction. The electrons' responses are plain r²SCAN's. ε∞ is from our DFT code, by perturbation theory on a 3×3×3 mesh, with the cells as VASP had relaxed them. The ions' part of κ is VASP's, with Born charges from a finite field at one k-point. The spectrum is VASP's, of independent electrons on a 3×3×3 mesh, with the empty bands raised by HSE06's shift. Tauc's line is fitted where α is 30,000 to 200,000 per cm, and no gap is given where it ends well below the cells' lowest transitions. The index is at 633 nm, from our DFT code's ε∞, with that spectrum's dispersion.", "check_against_measurements": {"summary": "Against measurements on dense films and bulk glasses of oxides and oxynitrides, this method's mean error, and its root-mean-square error in a change, were: density 1% low and 5% (45 cases); Young's modulus 18% low and 21% (29 cases); index 1% high and 3% (34 cases); dielectric constant κ 3% low and 37% (76 cases); Tauc gap 13% low and 23% (31 cases, and 1 with no value). Over amorphous materials of all sorts, they were 1% high and 2% for 50 bond lengths, and 1% high and 13% for 53 coordination numbers. No formation energy or thermal conductivity was compared. Those cases had ε∞ from VASP's finite field at one k-point, so the index and κ with our DFT code's ε∞ haven't been compared with measurements.", "properties": {"density": {"bar": "met", "least_change_taken_as_resolved": "12%"}, "Young's modulus": {"bar": "missed, with an error in a change of 21% (23% among films), against a bar of 11% and 64% for predicting no change", "least_change_taken_as_resolved": "26%"}, "refractive index": {"bar": "missed, with an error in a change of 4.1% among films, against a bar of 3.5% and 19% for predicting no change", "least_change_taken_as_resolved": "7%"}, "dielectric constant κ": {"bar": "missed, with an error in a change of 37% (45% among films), against a bar of 15% and 90% for predicting no change", "least_change_taken_as_resolved": "57%"}, "mean bond length": {"bar": "missed, with an error in a change of 2.7% among films, against a bar of 2% and 22% for predicting no change", "least_change_taken_as_resolved": "4%"}, "mean coordination number": {"bar": "missed, with an error in a change of 13% (15% among films), against a bar of 10% and 69% for predicting no change", "least_change_taken_as_resolved": "17%"}}}, "atoms_in_the_cell": {"Al": 4, "O": 57, "Sn": 12, "Zn": 27}, "density_g_per_cm3": 5.758, "youngs_modulus_gpa": 104.597, "mean_coordination": 4.884, "mean_bond_length_angstrom": 2.008, "formation_energy_ev_per_atom": -1.783, "static_dielectric_constant": 14.509, "refractive_index": 2.064, "bulk_modulus_gpa": 95.373, "shear_modulus_gpa": 39.704, "electronic_dielectric_constant": 4.066, "hse06_gap_between_levels_at_gamma_ev": 2.604, "failures": [], "structure_from_the_learned_potential": {"cubic_cell_side_angstrom": 10.695, "positions_angstrom": {"Al": [[0.186, 8.242, 3.076], [8.311, 7.781, 2.573], [3.186, 2.11, 9.752], [6.631, 0.974, 2.314]], "O": [[6.392, 7.332, 6.885], [3.646, 3.886, 10.652], [5.931, 3.733, 7.974], [2.772, 6.098, 3.15], [0.589, 0.952, 2.817], [10.038, 6.531, 10.17], [5.502, 5.416, 5.194], [8.197, 4.544, 5.269], [3.032, 2.56, 8.029], [4.878, 1.87, 5.746], [7.369, 0.573, 3.925], [10.127, 0.288, 5.212], [1.778, 6.137, 0.375], [7.042, 7.041, 3.56], [0.699, 7.238, 7.437], [8.461, 2.314, 9.812], [4.975, 1.429, 2.824], [7.831, 7.909, 0.944], [3.076, 4.477, 5.838], [1.101, 4.58, 8.486], [10.521, 2.587, 7.396], [2.032, 8.282, 9.438], [0.099, 10.552, 8.163], [1.2, 8.787, 1.859], [2.195, 1.884, 5.598], [9.188, 2.686, 3.063], [0.814, 8.197, 4.699], [5.422, 8.618, 9.499], [1.828, 1.584, 0.112], [5.439, 10.248, 6.855], [9.276, 9.178, 3.322], [3.491, 0.316, 8.957], [8.335, 0.859, 1.531], [3.006, 10.412, 3.669], [8.216, 9.954, 6.729], [5.022, 4.875, 2.28], [8.51, 4.92, 1.224], [10.521, 3.552, 0.31], [7.783, 1.897, 6.942], [9.888, 6.871, 2.58], [2.378, 10.009, 6.413], [9.134, 7.176, 5.8], [8.251, 7.987, 8.827], [6.793, 0.159, 9.242], [6.687, 2.768, 1.551], [6.196, 5.811, 10.417], [8.759, 5.035, 8.268], [4.174, 7.732, 5.085], [3.405, 9.891, 0.8], [6.031, 10.261, 1.364], [0.539, 4.44, 2.676], [9.999, 10.091, 0.07], [2.894, 3.08, 2.647], [3.689, 6.05, 8.303], [0.514, 4.625, 5.403], [4.804, 1.746, 10.526], [4.714, 7.76, 2.0]], "Sn": [[4.951, 10.409, 10.29], [4.643, 2.928, 1.532], [6.746, 9.066, 7.942], [7.334, 6.31, 5.416], [8.674, 2.902, 1.065], [9.508, 0.885, 7.085], [4.678, 6.5, 3.587], [10.543, 5.523, 1.13], [3.696, 0.737, 6.999], [9.326, 0.663, 3.312], [1.613, 3.485, 6.827], [1.798, 6.362, 8.97]], "Zn": [[3.613, 1.769, 4.141], [0.677, 0.374, 9.928], [6.743, 2.124, 8.79], [4.911, 4.871, 9.281], [10.048, 3.701, 9.03], [5.956, 7.692, 0.449], [1.351, 0.396, 4.764], [2.109, 4.546, 4.063], [4.82, 3.787, 6.31], [6.586, 0.745, 5.713], [9.413, 8.359, 10.438], [1.906, 10.606, 1.84], [9.773, 4.121, 4.175], [3.025, 5.177, 1.446], [4.468, 9.699, 2.494], [9.364, 9.044, 5.425], [2.691, 8.821, 4.854], [2.488, 8.142, 0.614], [1.114, 2.675, 1.744], [0.446, 6.52, 5.621], [4.468, 6.736, 6.709], [7.977, 6.061, 9.755], [6.698, 5.167, 1.522], [9.484, 6.845, 7.796], [7.836, 3.86, 7.042], [1.404, 9.136, 7.835], [8.358, 0.22, 10.36]]}}, "structure_relaxed_by_dft": {"cubic_cell_side_angstrom": 10.668, "positions_angstrom": {"Al": [[0.196, 8.238, 3.063], [8.293, 7.778, 2.547], [3.189, 2.112, 9.73], [6.622, 0.965, 2.295]], "O": [[6.345, 7.292, 6.865], [3.606, 3.842, 10.611], [5.892, 3.721, 7.962], [2.727, 6.093, 3.195], [0.589, 0.961, 2.812], [10.107, 6.504, 10.092], [5.463, 5.402, 5.163], [8.138, 4.513, 5.245], [3.018, 2.541, 8.004], [4.867, 1.878, 5.722], [7.339, 0.565, 3.907], [10.084, 0.317, 5.206], [1.809, 6.125, 0.417], [7.024, 7.013, 3.52], [0.704, 7.214, 7.399], [8.43, 2.313, 9.781], [4.954, 1.417, 2.773], [7.816, 7.836, 0.909], [3.062, 4.542, 5.882], [1.091, 4.559, 8.495], [10.498, 2.56, 7.379], [1.976, 8.302, 9.45], [0.089, 10.499, 8.154], [1.275, 8.782, 1.906], [2.181, 1.958, 5.539], [9.153, 2.682, 3.067], [0.768, 8.221, 4.713], [5.393, 8.581, 9.454], [1.859, 1.542, 0.145], [5.421, 10.224, 6.831], [9.259, 9.166, 3.292], [3.491, 0.317, 8.936], [8.333, 0.863, 1.515], [3.02, 10.423, 3.669], [8.206, 9.889, 6.708], [5.008, 4.872, 2.278], [8.496, 4.925, 1.179], [10.507, 3.53, 0.319], [7.744, 1.875, 6.937], [9.875, 6.875, 2.545], [2.348, 10.03, 6.378], [9.108, 7.125, 5.76], [8.223, 7.921, 8.795], [6.811, 0.125, 9.208], [6.687, 2.763, 1.568], [6.146, 5.776, 10.407], [8.721, 5.006, 8.247], [4.156, 7.741, 5.083], [3.434, 9.884, 0.793], [6.05, 10.216, 1.349], [0.53, 4.434, 2.687], [10.002, 10.029, 0.097], [2.899, 3.107, 2.624], [3.631, 6.071, 8.326], [0.496, 4.604, 5.408], [4.863, 1.765, 10.437], [4.668, 7.738, 1.984]], "Sn": [[4.966, 10.382, 10.25], [4.662, 2.942, 1.503], [6.727, 9.021, 7.906], [7.297, 6.291, 5.393], [8.654, 2.905, 1.063], [9.465, 0.866, 7.09], [4.635, 6.495, 3.586], [10.53, 5.51, 1.124], [3.697, 0.74, 6.978], [9.298, 0.661, 3.308], [1.602, 3.494, 6.832], [1.729, 6.366, 8.997]], "Zn": [[3.615, 1.767, 4.11], [0.753, 0.278, 9.912], [6.678, 2.114, 8.804], [4.852, 4.868, 9.257], [10.014, 3.659, 9.007], [5.92, 7.669, 0.433], [1.326, 0.46, 4.75], [2.1, 4.51, 4.09], [4.797, 3.782, 6.289], [6.572, 0.742, 5.689], [9.406, 8.312, 10.37], [1.932, 10.618, 1.819], [9.736, 4.105, 4.183], [2.997, 5.121, 1.499], [4.471, 9.685, 2.496], [9.404, 9.003, 5.427], [2.67, 8.829, 4.826], [2.542, 8.109, 0.645], [1.106, 2.668, 1.75], [0.45, 6.496, 5.586], [4.392, 6.678, 6.691], [7.912, 6.028, 9.708], [6.702, 5.243, 1.561], [9.462, 6.794, 7.75], [7.794, 3.828, 7.028], [1.409, 9.097, 7.788], [8.389, 0.224, 10.312]]}}, "run_times": ["r²SCAN response to a field in our DFT code, 4 runs (98 to 100 atoms): 25 to 27 s each on one H100."]}